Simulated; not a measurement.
{"formula": "NaAg2YF6", "space_group": "C2/m", "property": "refractive index and optical absorption", "method": {"name": "r²SCAN by independent particles, moved to HSE06's gap, without excitons, local fields, phonons or spin–orbit coupling", "program": "dft", "known_error": "In our tests on 54 crystals with direct gaps over 1.2 eV, it missed the refractive index measured below the gap by 3% on average, while Abbe numbers were about a quarter too high, and absorption near the edge was often only half the measured."}, "notes": ["The onsets rest on HSE06's gap, which is too narrow in such halides, and leave out excitons, which lower a real edge and so take back part of that error. In our tests on five, that gap lay from 1.5 eV under the measured edge of absorption to 0.3 above it.", "The remaining notes are on the crystal's structure and ground state.", "r²SCAN puts Cu's and Ag's filled d levels too high, so such a compound's gap is typically 1 to 2 eV too narrow, and can close."], "caution": "Some of these results are doubtful; see the notes after them.", "values": {"refractive_index_at_long_wavelengths": 1.55, "electronic_permittivity": 2.41, "refractive_index_at_589_nm": 1.57, "birefringence_at_long_wavelengths": 0.007, "birefringence_at_589_nm": 0.008, "abbe_number": 60, "onset_of_direct_absorption_at_1_per_μm_eV": 4.95, "onset_above_band_gap_eV": 0.57, "onset_of_direct_absorption_at_10_per_μm_eV": 7.34, "direct_absorption_at_589_nm_per_μm": 0, "efficiency_of_an_ideal_solar_cell_0.5_μm_thick_by_direct_absorption_percent": 0.0}, "structure": {"cell": {"a": 10.222, "b": 6.036, "c": 5.925, "beta": 125.19}, "sites": [["Na", "2a", 0, 0, 0], ["Ag", "4i", 0.2466, 0, 0.7711], ["Y", "2d", 0, 0.5, 0.5], ["F", "4i", 0.2583, 0, 0.3984], ["F", "8j", 0.0748, 0.2524, 0.8184]], "relaxed_in": "r²SCAN", "starting_structure": "a calculated one from the Alexandria database"}, "ground_state": {"method": "r²SCAN", "program": "dft", "energy_above_hull_meV_per_atom": 79, "magnetic_order": "none"}, "notes_on_the_results": {"notes": ["Every transition is moved up by 1.51 eV, which makes the least direct gap 4.49 eV, as in HSE06. The band gap in HSE06 is 4.39 eV, and without phonons nothing is absorbed between the two.", "The transition across r²SCAN's least direct gap, at Γ, is forbidden or nearly so: its Kane energy 2|p|²/m is under 0.01 eV. The first transition at that point whose mean Kane energy is 1 eV or more lies 2.46 eV higher.", "Direct absorption that is under 1 per μm, but can still matter in a thick piece, begins at the least direct gap of 4.49 eV.", "Some polarisation reaches 1 per μm at 4.82 eV, and at 5.06 eV all of them do, a spread of 0.24 eV. The first polarisation lies at 10° from c and the last nearly perpendicular to the bc plane, 85° apart.", "Up to 11 eV, the mean ε₂, smoothed by 0.1 eV, has a peak of 2.2 at 8.9 eV.", "Spin–orbit coupling, which is left out, narrows the least direct gap by 0.10 eV, and may move the onsets by as much.", "The remaining notes are on the crystal's structure and ground state.", "The crystal's relaxation began in space group P-1 with 10 atoms in the primitive cell, and ended within 0.03 Å of the higher symmetry of space group C2/m."]}, "run_times": {"this_property": ["HSE06 single point with band energies (10 atoms, 4×4×4 k-mesh, bands at 1 k-point): 25 s on 16 vCPUs (Intel Xeon).", "r²SCAN single point with independent-particle optics (10 atoms, 5×5×5 k-mesh, 87 bands, k·p interpolation between the k-points): 1.8 min on 4 vCPUs (Intel Xeon).", "r²SCAN single point with independent-particle optics (10 atoms, 5×5×5 k-mesh, 1 k-point for the optics, 22 empty bands): 40 s on 4 vCPUs (Intel Xeon).", "Together these used 16 vCPU-minutes."]}}